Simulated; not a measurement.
{"formula": "CuGeO3", "space_group": "Pbam", "property": "refractive index and optical absorption", "method": {"name": "r²SCAN by independent particles, moved to HSE06's gap, without excitons, local fields, phonons or spin–orbit coupling", "program": "dft", "known_error": "We have no test on magnets, and in our tests on 54 other crystals with direct gaps over 1.2 eV, it missed the refractive index measured below the gap by 3% on average."}, "notes": ["The onsets share the error of HSE06's gap. In our tests on nine magnetic oxides of copper, HSE06's gap was always wider than the measured one, by 1.4 eV on average.", "The remaining notes are on the crystal's structure and ground state.", "A crystal with this formula and space group has been made, but this one began from another, predicted structure, and needn't have the same arrangement of atoms.", "r²SCAN can choose the wrong magnetic order, or give one to a crystal that really has none."], "caution": "Some of these results are doubtful; see the notes after them.", "values": {"refractive_index_at_long_wavelengths": 1.83, "electronic_permittivity": 3.35, "refractive_index_at_589_nm": 1.87, "refractive_index_at_589_nm_by_polarisation": {"along a": 1.78, "along b": 1.87, "along c": 1.95}, "birefringence_at_long_wavelengths": 0.153, "birefringence_at_589_nm": 0.176, "abbe_number": 32, "onset_of_direct_absorption_at_1_per_μm_eV": 4.13, "onset_above_band_gap_eV": 0.11, "onset_of_direct_absorption_at_10_per_μm_eV": 4.36, "direct_absorption_at_589_nm_per_μm": 0, "efficiency_of_an_ideal_solar_cell_0.5_μm_thick_by_direct_absorption_percent": 0.0}, "measured": ["Measured on CuGeO3 (Pmma): electronic permittivity 3.5 (along x).", "Measured on CuGeO3 (Pmma): electronic permittivity 3 (along y)."], "structure": {"cell": {"a": 8.224, "b": 10.103, "c": 5.793}, "sites": [["Cu", "4e", 0, 0, 0.2482], ["Cu", "4f", 0, 0.5, 0.2489], ["Ge", "4g", 0.1515, 0.2635, 0], ["Ge", "4h", 0.2372, 0.7055, 0.5], ["O", "4g", 0.0153, 0.6271, 0], ["O", "4g", 0.1057, 0.095, 0], ["O", "4h", 0.0537, 0.618, 0.5], ["O", "4h", 0.0942, 0.0993, 0.5], ["O", "8i", 0.2389, 0.8078, 0.2519]], "relaxed_in": "r²SCAN", "starting_structure": "a calculated one from the Open Quantum Materials Database"}, "ground_state": {"method": "r²SCAN", "program": "dft", "energy_above_hull_meV_per_atom": 33, "magnetic_order": "antiferromagnetic"}, "notes_on_the_results": {"notes": ["Every transition is moved up by 2.37 eV, which makes the least direct gap 4.03 eV, as in HSE06. That is also its band gap, to within 0.02 eV.", "The transition across r²SCAN's least direct gap is forbidden or nearly so: its Kane energy 2|p|²/m is under 0.01 eV. The first transition at that point whose mean Kane energy is 1 eV or more lies 2.62 eV higher.", "Some polarisation reaches 1 per μm at 4.11 eV, and at 4.30 eV all of them do, a spread of 0.18 eV. By axis, it is first reached at 4.30 eV along a, 4.28 eV along b and 4.11 eV along c.", "Up to 11 eV, the mean ε₂, smoothed by 0.1 eV, has peaks of 1.8 at 4.5 eV, 3.1 at 7.3 eV and 2.0 at 8.9 eV.", "The shift exceeds the gap that it corrects, so the strength of the absorption near the edge is uncertain. Where that absorption is strong, the index is uncertain too, even at long wavelengths. In a magnet one shift for all transitions is crude, and those within an ion's own shell, which colour many such crystals, are missing.", "The remaining notes are on the crystal's structure and ground state.", "In rougher runs, whose k-points may differ, another magnetic order lies only 2.6 meV per Cu above the one that is given, and has a gap in r²SCAN that is about 0.3 eV narrower.", "Without a U, the gap in r²SCAN of a compound with moments on an open d shell can be several times too narrow."]}, "run_times": {"this_property": ["HSE06 single point with band energies (80 atoms, 4 k-points, bands at 2 k-points, spin-polarised): 75 s on 32 vCPUs (Intel Xeon).", "r²SCAN single point with independent-particle optics (80 atoms, 48 k-points, 24-point k-mesh for the optics, 624 bands, k·p interpolation between the k-points, spin-polarised): 7.2 min on 16 vCPUs (Intel Xeon).", "r²SCAN single point with independent-particle optics (80 atoms, 48 k-points, 1 k-point for the optics, 108 empty bands, spin-polarised): 3.4 min on 16 vCPUs (Intel Xeon).", "Together these used 3.5 vCPU-hours."]}}